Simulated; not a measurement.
{"formula": "NiRhSi", "space_group": "P4/nmm", "property": "orbital make-up of the electronic states", "method": {"name": "r²SCAN, with Löwdin's projections of the states", "program": "our DFT code", "known_error": "In our tests on 61 crystals, our DFT code and VASP agreed within 0.05 eV on a centre and 1 point on a share nine times in ten, but another choice of orbitals often changes a share by 10 to 60% of itself, and typically moves a centre by 0.1 eV, or by 0.3 for an early metal's d and 0.7 for a metal's p."}, "notes": ["Our DFT code projects the states on free atoms' orbitals, made orthogonal by Löwdin's method, and our own script averages over energy, so counts and shares are approximate.", "A shell's centre is the mean energy of the middle 80% of its filled states, over all its element's atoms, and its marks are the means around their 10% and 90% points. Its count includes its share of the bonds, so a formally empty shell has one too.", "Energies are from the Fermi level, and states are counted down to −12 eV, or −17 for Si 3p. A shell may have gaps between its marks, so its centre is a mean and needn't be a level. Weight in a distant band can pull a mark far out, and the centre too.", "Densities of states are of both spins, and are converged to about 5%, except beside narrow peaks and in dips. Those at the Fermi level are averaged over about 0.1 eV, so beside a steep edge they take in its tail.", "The rest of the states lies in shells that aren't named, such as most elements' outer s, or in no orbital, as between the atoms. Most metals' empty p shells aren't projected on, so their neighbours' counts and shares take in part of that weight."], "caution": "The crystal's structure or ground state is in some doubt; see the notes after the results.", "values": {"filled_shells": {"Ni 3d": {"electrons_per_atom": 8.9, "centre_eV": -2.16, "lower_mark_eV": -4.3, "upper_mark_eV": -0.6}, "Rh 4d": {"electrons_per_atom": 8.5, "centre_eV": -2.58, "lower_mark_eV": -5.2, "upper_mark_eV": -0.5}, "Si 3p": {"electrons_per_atom": 2.8, "centre_eV": -4.51, "lower_mark_eV": -6.6, "upper_mark_eV": -1.7}}, "states_at_the_fermi_level_per_eV_per_atom": 0.65, "mean_states_per_eV_per_atom_in_ranges_from_the_fermi_level": {"−1.5 to 0 eV": 1.39, "−0.3 to 0 eV": 0.78, "0 to 0.3 eV": 0.47, "0 to 1.5 eV": 0.23}, "shares_at_the_fermi_level_percent": {"Rh 4d": 40, "Ni 3d": 39, "Si 3p": 11, "the rest": 10}, "states_at_the_fermi_level_per_eV_per_atom_of_its_element": {"Ni 3d": 0.77, "Rh 4d": 0.79, "Si 3p": 0.21}}, "structure": {"origin_choice": 2, "cell": {"a": 3.46, "c": 6.046}, "sites": [["Ni", "2a", 0.75, 0.25, 0], ["Rh", "2c", 0.25, 0.25, 0.3571], ["Si", "2c", 0.25, 0.25, 0.7457]], "relaxed_in": "r²SCAN", "starting_structure": "a calculated one, made by putting other elements into a structure from the Materials Project or the Crystallography Open Database and relaxing it with the learned potential PET-OMat"}, "ground_state": {"method": "r²SCAN", "program": "our DFT code", "energy_above_hull_meV_per_atom": 37, "magnetic_order": "none"}, "notes_on_the_results": {"notes": ["Within 1.5 eV of the Fermi level the density of states, per eV and atom and averaged over about 0.1 eV, is highest (2.00) at −1.30 eV. It stays above half of that from −2.03 to −0.33 eV, which reaches beyond those 1.5 eV. Within 1.5 eV of the Fermi level it is lowest (0.095) at +1.10 eV.", "The remaining notes are on the crystal's structure and ground state.", "The crystal lies 37 meV per atom above another structure of this formula, one built by analogy with a form of ScNiSi, in space group Pnma."]}, "run_times": {"this_property": ["Our DFT code, r²SCAN single point with density of states (6 atoms, 600 k-points, 3,971-point k-mesh for the density of states): 28 s on 4 vCPUs (AMD EPYC)."]}}